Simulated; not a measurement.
{"formula": "Pd3Au3Al2", "space_group": "P-62m", "property": "electric field gradients and quadrupole couplings", "method": {"name": "r²SCAN", "program": "our DFT code", "known_error": "These runs use's own PAW data, which differ from the ground state's."}, "notes": ["The gradients are for atoms at rest. Vzz is the tensor's principal value of largest size. A coupling is the size of eQVzz/h, for the isotope's tabulated quadrupole moment Q (Stone, IAEA, INDC(NDS)-0833, 2021).", "Spin–orbit coupling is left out, which can move the gradients at and beside Au. In our tests it moved some heavy elements' by next to nothing, and Bi's in Bi₂Se₃ by over half."], "caution": "Some of these results are doubtful; see the notes after them.", "structure": {"cell": {"a": 6.964, "c": 2.989}, "sites": [["Pd", "3f", 0.4001, 0, 0], ["Au", "3g", 0.7596, 0, 0.5], ["Al", "2d", "1/3", "2/3", 0.5]], "relaxed_in": "r²SCAN", "starting_structure": "a calculated one from the Alexandria database"}, "values": {"sites": {"Pd": {"Vzz_1e21_V_per_m2": 8.58, "asymmetry": 0.2, "isotope": "105Pd", "quadrupole_coupling_size_MHz": 137, "highest_NQR_line_MHz": 40.8}, "Au": {"Vzz_1e21_V_per_m2": -8.52, "asymmetry": 0.36, "Vzz_axis": "at right angles to c", "isotope": "197Au", "quadrupole_coupling_size_MHz": 113, "highest_NQR_line_MHz": 57.6}, "Al": {"Vzz_1e21_V_per_m2": 1.29, "asymmetry": 0.0, "isotope": "27Al", "quadrupole_coupling_size_MHz": 4.56, "highest_NQR_line_MHz": 1.37}}}, "ground_state": {"method": "r²SCAN", "program": "our DFT code", "energy_above_hull_meV_per_atom": 51, "magnetic_order": "none"}, "notes_on_the_results": {"notes": ["By Löwdin's projections in our DFT code, Au's d orbitals hold 9.71 electrons, and dxy + dx²−y² − (dxz + dyz)/2 − dz² is +0.04, with z along the axis of Vzz. These counts move charge from anions to cations, so they compare only between sites with like neighbours, and to about 0.03 electron. A positive imbalance makes Vzz more positive, but uneven p orbitals, which aren't counted, often outweigh it.", "The gradient at Pd is what is left of large parts that cancel. In our repeats of gradients over 0.3 × 10²¹ V/m² that passed our other checks, our DFT code's and VASP's sizes differed by over a quarter at 3 of 36 sites of Pd.", "The gradient at Au is less sure than the known error says. Those of linear gold(I) were 11 to 38% too small, and those of square-planar gold(III) up to 1.9 mm/s off, most of all where the measured one is near zero.", "At Pd and Al, a coarser mesh of k-points may change the gradient by up to a quarter, or by 0.04 × 10²¹ V/m² where it is small."]}, "run_times": {"this_property": ["Our DFT code, r²SCAN single point with electric field gradients (8 atoms, 3,888 k-points): 52 s on 4 vCPUs (Intel Xeon).", "Our DFT code, r²SCAN single point with electric field gradients on a coarser k-mesh as a check (8 atoms, 1,701 k-points): 23 s on 4 vCPUs (Intel Xeon).", "Our DFT code, r²SCAN single point (8 atoms, 784 k-points): 30 s on 4 vCPUs (AMD EPYC).", "Together these used 7.0 vCPU-minutes."]}}